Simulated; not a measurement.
{"property": "hyperfine couplings of a paramagnetic defect, as ESR and ENDOR would see them", "host": "quartz-type GeO₂", "formula": "GeO2", "defect": "Hf on a site of Ge next to a vacancy of O", "symbol": "Hf_Ge–v_O", "charge": 1, "spin_S": "1/2", "method": "Every coupling is calculated by DFT, and not measured, in the plane-wave PAW program VASP 6.6.1 (a patched build), with the tensors as in Szász, Hornos, Marsman and Gali (Phys. Rev. B 88, 075202). Each is under its method's name: the screened hybrid HSE06; DD-PBE0, an unscreened hybrid with a share of 1/ε∞ = 0.339 of exact exchange (with ε∞ from r²SCAN in our DFT code); the meta-GGA r²SCAN; or the GGA PBEsol. With less exact exchange a trapped carrier tends to spread further. The cell has 126 sites, on r²SCAN's lattice from our DFT code, with the Γ point alone, a cutoff of 400 eV and the PAW files Ge_d_GW, Hf_sv and O. The starting structure and the spin came from an earlier search over sites, shapes and spins, in r²SCAN and HSE06 in our DFT code. HSE06 relaxed it at that spin, aiming at forces under 0.05 eV/Å. Each method was then made self-consistent at that one structure and spin, from HSE06's orbitals. The contact term includes VASP's perturbative term for the core's polarisation at O, which VASP finds with a GGA's potential in every method. It leaves out the frozen core's polarisation at Ge and Hf. No quadrupole coupling is given for Hf, as the field gradient there depends too much on the PAW file or on spin–orbit coupling. The calculation is scalar-relativistic, with no spin–orbit coupling, and so has no g shift and no orbital term. It has no vibrations either. Nuclear spins, moments and abundances are from EasySpin's table, after Stone (IAEA INDC(NDS)-0658 and 0650).", "lab_check": "For nuclei other than transition-metal guests' own, the method passed its check against 73 measured couplings of 45 centres: HSE06's median error in a coupling's size was 7%, with 65 within 30%. DD-PBE0's was 7%, r²SCAN's 10% and PBEsol's 19%. HSE06's median error in 16 measured quadrupole couplings' sizes was 8%, and 58 of 71 centres had the point group of their source's model. Signs weren't checked, and many of the measured values were read from abstracts or from others' tables. Another 8 measured centres have no finished calculation.", "known_error": "In tests in HSE06 on a few centres, the largest coupling of the atom with the most spin changed by up to 7% in a cell twice as large (5 centres, in SiC, AlN, Si₃N₄ and HfO₂), by up to 3% with a higher cutoff and finer grids (9 centres), and by under 1% when relaxed further (10). In the first two of those tests, weaker couplings changed by up to 11% and 6%. All of those were at the Γ point. For five more centres in smaller cells of InGaZnO₄, In₂O₃ and ZnO, three of them at a mean-value point, the higher cutoff and finer grids changed none by over 4%. In narrower gaps the spin reaches further, and the errors are larger: for Se⁺ in Si, in PBEsol, 512 sites on a mesh changed the nearest Si's coupling by about 20%, and a weaker one by over a factor of two. Each PAW file was tested on a few small radicals or free ions, against all-electron X2C in PySCF in the same functional, with the coupling's operator by our own code. Each isotope below has VASP's error in a for the worst test with s-like spin, and for the worst with pure p or d spin, whose a comes from polarisation alone, where there was such a test. Those errors are percentages of the all-electron HSE06 value, and a positive one lies on the side away from zero. With p or d spin, much of r²SCAN's and PBEsol's difference from HSE06 in a is this error in the core's treatment, so b and the atoms' spins compare the functionals more fairly. The field gradients weren't tested in that way. Quadrupole couplings of B, Zn, Ga, Ge and In may be somewhat off. Searching 61 defects again, with three times the random moves, found a lower state at 7 of their 183 stable charges (4%).", "definitions": "Couplings are for H = S·A·I, with the state's whole spin S, and include the sign of the isotope's magnetic moment. The isotropic part a is the contact term. The axial part b is half of the dipolar principal value of largest size, so an axial tensor has a + 2b along its axis and a − b across it. At g = 2, 28.0 MHz splits a line by 1 mT. Vzz is the electric field gradient's principal value of largest size, and η is |Vxx − Vyy|/|Vzz|. In the methods other than HSE06, b and Vzz are from the principal values whose axes lie nearest to HSE06's. An atom's spin is the net spin, in electrons, of all the space that is nearer to it than to any other atom, so a vacancy's is shared among its neighbours. The parts by angular momentum are those within its PAW sphere, which misses much of a diffuse orbital and can take in some of a neighbour's. Places are in Å from the defect's middle. They and the axes are in the Cartesian frame of the primitive cell below. A small v is a vacancy.", "notes": ["In the search this charge was never the lowest, at any Fermi level in the gap, so it would be seen only out of equilibrium, as after light or irradiation."], "structure_in_HSE06": {"in_words": "One Hf lies between the sites, with 5 O at 1.88 to 2.40 Å. A 2-fold site of O is empty, 3.23 Å from the Hf. A 4-fold site of Ge is empty, 1.52 Å from the Hf. The two empty sites are 1.75 Å apart.", "atoms_as_element_x_y_z_spin": ["Hf 0.87 0.77 1.06 0.00", "Ge -2.42 -0.46 -1.72 0.62", "O 0.20 -0.93 1.68 0.00", "O 1.68 0.30 -0.57 0.01", "O -0.81 1.63 0.72 0.01", "O 2.44 0.56 2.57 0.00", "O 2.22 2.75 1.31 0.00"]}, "spin_on_all_atoms_by_element": {"HSE06": {"Ge": 0.64, "Hf": 0.0, "O": 0.36}, "DD-PBE0": {"Ge": 0.65, "Hf": 0.0, "O": 0.35}, "r²SCAN": {"Ge": 0.63, "Hf": 0.0, "O": 0.37}, "PBEsol": {"Ge": 0.6, "Hf": 0.0, "O": 0.4}}, "isotopes": {"¹⁷⁷Hf": {"I": "7/2", "γ/2π_MHz/T": 1.728, "Q_barn": 3.37, "natural_abundance_percent": 18.6, "tests_on_radicals": {"with pure d spin": "none", "with s-like spin": {"all_electron_a_in_HSE06_MHz": 511, "VASP's_error_percent": {"HSE06": 10, "r²SCAN": 10, "PBEsol": 12}}, "VASP's_error_in_b_in_HSE06_percent": -7}}, "⁷³Ge": {"I": "9/2", "γ/2π_MHz/T": -1.49, "Q_barn": -0.19, "natural_abundance_percent": 7.73, "tests_on_radicals": {"with s-like spin": {"all_electron_a_in_HSE06_MHz": -209, "VASP's_error_percent": {"HSE06": -3, "r²SCAN": -4, "PBEsol": 0}}, "with pure p spin": {"all_electron_a_in_HSE06_MHz": -60.2, "VASP's_error_percent": {"HSE06": -12, "r²SCAN": -18, "PBEsol": 1}}, "VASP's_error_in_b_in_HSE06_percent": -1}}, "¹⁷O": {"I": "5/2", "γ/2π_MHz/T": -5.774, "Q_barn": -0.0256, "natural_abundance_percent": 0.038, "tests_on_radicals": {"with s-like spin": {"all_electron_a_in_HSE06_MHz": -275, "VASP's_error_percent": {"HSE06": 3, "r²SCAN": 15, "PBEsol": 6}}, "with pure p spin": {"all_electron_a_in_HSE06_MHz": -58.8, "VASP's_error_percent": {"HSE06": 5, "r²SCAN": 69, "PBEsol": 19}}, "VASP's_error_in_b_in_HSE06_percent": 2}}}, "about_the_shells": "No symmetry was imposed on the runs. The approximate point group has those of the crystal's operations that keep the nearby atoms within 0.07 Å (0.2 Å in a flexible network, if its bonds match), and the main spins and their couplings within 15%, in HSE06 or on a mesh if one was run. Spins and tensors are averaged over it, since the supercell and its k-point often have less symmetry than the defect. Where they split like nuclei by more than that, the group found is too low. A shell is the nuclei of one element that lie about as far from the defect's middle and whose principal values match within about 5% of the largest, by symmetry or by chance. Its values are their mean, and its place, neighbours and axis are those of one of them. Only the defect's own atoms, those with the most spin and the most strongly coupled are given, and none that lies nearly as close to the defect's image in the next cell. The values are for one frozen structure, whose spin can be gathered on fewer atoms than ESR finds. A real centre that hops or tunnels between like distortions shows their average, and one on another of the host's sites may differ.", "approximate_point_group": "C1", "shells": [{"nucleus": "¹⁷⁷Hf", "count": 1, "role": "the defect's own", "place_Å": "0.87 0.77 1.06", "from_the_nearest_atom_with_the_most_spin_Å": 4.49, "neighbours": "5 O at 1.88 to 2.40 Å", "spin_on_each_atom": {"HSE06": 0.0, "DD-PBE0": 0.0, "r²SCAN": 0.0, "PBEsol": 0.0}, "isotropic_a_MHz": {"HSE06": 0.11, "DD-PBE0": -0.03, "r²SCAN": 0.43, "PBEsol": 1.14}, "axial_b_MHz": {"HSE06": 0.02, "DD-PBE0": 0.02, "r²SCAN": 0.01, "PBEsol": 0.04}, "principal_values_in_HSE06_MHz": [0.14, 0.09, 0.09]}, {"nucleus": "⁷³Ge", "count": 1, "role": "the one with the most spin in HSE06", "place_Å": "-2.42 -0.46 -1.72", "neighbours": "3 O at 1.77 to 1.78 Å", "spin_on_each_atom": {"HSE06": 0.618, "DD-PBE0": 0.632, "r²SCAN": 0.6, "PBEsol": 0.562}, "spin_in_its_sphere_in_HSE06": {"s": 0.186, "p": 0.189, "d": 0.008}, "isotropic_a_MHz": {"HSE06": -650, "DD-PBE0": -665, "r²SCAN": -634, "PBEsol": -602}, "axial_b_MHz": {"HSE06": -22.2, "DD-PBE0": -23.0, "r²SCAN": -21.4, "PBEsol": -19.3}, "principal_values_in_HSE06_MHz": [-695, -628, -627], "axis_of_b_in_HSE06": "0.95 -0.10 0.29", "quadrupole_coupling_eQVzz/h_MHz": {"HSE06": -9.43, "DD-PBE0": -9.87, "r²SCAN": -9.33, "PBEsol": -8.79}, "η_in_HSE06": 0.61}, {"nucleus": "¹⁷O", "count": 1, "place_Å": "-3.35 0.21 -0.37", "from_the_nearest_atom_with_the_most_spin_Å": 1.77, "neighbours": "2 Ge at 1.73 to 1.77 Å", "spin_on_each_atom": {"HSE06": 0.08, "DD-PBE0": 0.078, "r²SCAN": 0.08, "PBEsol": 0.085}, "spin_in_its_sphere_in_HSE06": {"s": 0.012, "p": 0.056}, "isotropic_a_MHz": {"HSE06": -105, "DD-PBE0": -106, "r²SCAN": -109, "PBEsol": -105}, "core's_part_of_a_in_HSE06_MHz": 7.54, "axial_b_MHz": {"HSE06": -12.0, "DD-PBE0": -11.9, "r²SCAN": -12.4, "PBEsol": -12.1}, "principal_values_in_HSE06_MHz": [-129, -93.6, -93.0], "axis_of_b_in_HSE06": "0.73 -0.56 -0.39", "quadrupole_coupling_eQVzz/h_MHz": {"HSE06": -8.0, "DD-PBE0": -8.02, "r²SCAN": -7.78, "PBEsol": -7.81}, "η_in_HSE06": 0.43}, {"nucleus": "¹⁷O", "count": 1, "place_Å": "-3.14 -2.01 -2.20", "from_the_nearest_atom_with_the_most_spin_Å": 1.77, "neighbours": "2 Ge at 1.74 to 1.77 Å", "spin_on_each_atom": {"HSE06": 0.075, "DD-PBE0": 0.073, "r²SCAN": 0.077, "PBEsol": 0.082}, "spin_in_its_sphere_in_HSE06": {"s": 0.01, "p": 0.055}, "isotropic_a_MHz": {"HSE06": -83.4, "DD-PBE0": -84.8, "r²SCAN": -85.5, "PBEsol": -79.8}, "core's_part_of_a_in_HSE06_MHz": 7.94, "axial_b_MHz": {"HSE06": -12.0, "DD-PBE0": -11.9, "r²SCAN": -12.6, "PBEsol": -12.4}, "principal_values_in_HSE06_MHz": [-107, -71.6, -71.1], "axis_of_b_in_HSE06": "0.83 0.55 0.07", "quadrupole_coupling_eQVzz/h_MHz": {"HSE06": -7.8, "DD-PBE0": -7.83, "r²SCAN": -7.57, "PBEsol": -7.55}, "η_in_HSE06": 0.46}, {"nucleus": "¹⁷O", "count": 1, "place_Å": "-2.69 0.57 -3.14", "from_the_nearest_atom_with_the_most_spin_Å": 1.78, "neighbours": "2 Ge at 1.74 to 1.78 Å", "spin_on_each_atom": {"HSE06": 0.122, "DD-PBE0": 0.119, "r²SCAN": 0.126, "PBEsol": 0.131}, "spin_in_its_sphere_in_HSE06": {"s": 0.004, "p": 0.106}, "isotropic_a_MHz": {"HSE06": -29.0, "DD-PBE0": -31.4, "r²SCAN": -33.2, "PBEsol": -23.7}, "core's_part_of_a_in_HSE06_MHz": 18.2, "axial_b_MHz": {"HSE06": -21.9, "DD-PBE0": -21.6, "r²SCAN": -22.6, "PBEsol": -22.1}, "principal_values_in_HSE06_MHz": [-72.8, -7.48, -6.58], "axis_of_b_in_HSE06": "0.67 -0.34 0.66", "quadrupole_coupling_eQVzz/h_MHz": {"HSE06": -6.83, "DD-PBE0": -6.89, "r²SCAN": -6.55, "PBEsol": -6.52}, "η_in_HSE06": 0.88}, {"nucleus": "⁷³Ge", "count": 1, "place_Å": "-4.99 -0.06 0.13", "from_the_nearest_atom_with_the_most_spin_Å": 3.19, "neighbours": "4 O at 1.73 to 1.75 Å", "spin_on_each_atom": {"HSE06": 0.013, "DD-PBE0": 0.012, "r²SCAN": 0.014, "PBEsol": 0.015}, "spin_in_its_sphere_in_HSE06": {"s": 0.007, "p": 0.008, "d": 0.001}, "isotropic_a_MHz": {"HSE06": -24.4, "DD-PBE0": -22.8, "r²SCAN": -27.6, "PBEsol": -30.7}, "axial_b_MHz": {"HSE06": -1.14, "DD-PBE0": -1.13, "r²SCAN": -1.14, "PBEsol": -1.12}, "principal_values_in_HSE06_MHz": [-26.7, -23.3, -23.3], "axis_of_b_in_HSE06": "0.90 0.35 -0.28", "quadrupole_coupling_eQVzz/h_MHz": {"HSE06": 9.32, "DD-PBE0": 9.81, "r²SCAN": 8.46, "PBEsol": 7.69}, "η_in_HSE06": 0.81}, {"nucleus": "¹⁷O", "count": 1, "place_Å": "-5.62 1.47 0.66", "from_the_nearest_atom_with_the_most_spin_Å": 4.43, "neighbours": "2 Ge at 1.74 Å", "spin_on_each_atom": {"HSE06": 0.006, "DD-PBE0": 0.005, "r²SCAN": 0.007, "PBEsol": 0.009}, "spin_in_its_sphere_in_HSE06": {"s": 0.001, "p": 0.005}, "isotropic_a_MHz": {"HSE06": -7.71, "DD-PBE0": -7.04, "r²SCAN": -9.35, "PBEsol": -10.8}, "core's_part_of_a_in_HSE06_MHz": 0.63, "axial_b_MHz": {"HSE06": -1.02, "DD-PBE0": -0.95, "r²SCAN": -1.17, "PBEsol": -1.3}, "principal_values_in_HSE06_MHz": [-9.76, -6.73, -6.65], "axis_of_b_in_HSE06": "0.79 -0.59 -0.16", "quadrupole_coupling_eQVzz/h_MHz": {"HSE06": -7.6, "DD-PBE0": -7.63, "r²SCAN": -7.36, "PBEsol": -7.38}, "η_in_HSE06": 0.56}, {"nucleus": "¹⁷O", "count": 1, "place_Å": "-0.13 -1.08 -4.10", "from_the_nearest_atom_with_the_most_spin_Å": 3.36, "neighbours": "2 Ge at 1.74 to 1.75 Å", "spin_on_each_atom": {"HSE06": 0.012, "DD-PBE0": 0.012, "r²SCAN": 0.012, "PBEsol": 0.012}, "spin_in_its_sphere_in_HSE06": {"s": 0.001, "p": 0.003}, "isotropic_a_MHz": {"HSE06": -6.58, "DD-PBE0": -6.42, "r²SCAN": -7.83, "PBEsol": -7.43}, "core's_part_of_a_in_HSE06_MHz": 0.36, "axial_b_MHz": {"HSE06": -0.8, "DD-PBE0": -0.8, "r²SCAN": -0.89, "PBEsol": -0.72}, "principal_values_in_HSE06_MHz": [-8.18, -5.8, -5.76], "axis_of_b_in_HSE06": "-0.43 0.27 0.86", "quadrupole_coupling_eQVzz/h_MHz": {"HSE06": -7.48, "DD-PBE0": -7.52, "r²SCAN": -7.22, "PBEsol": -7.24}, "η_in_HSE06": 0.63}], "agreement_between_methods": {"about": "Each is against HSE06. The overlap is 1 − Σ|s − s′|/Σ(|s| + |s′|) over all atoms, and is 1 where their spins are the same. The counts and the mean are over the shells above that have a principal value of 5 MHz or more in HSE06, and the mean is of the changes' sizes, in the principal value whose axis lies nearest to that of HSE06's largest.", "DD-PBE0": {"overlap_of_the_atoms'_spins": 0.99, "shells_with_the_same_sign_of_a": "7 of 7", "same_strongest_shell": true, "mean_change_in_the_largest_principal_value_percent": 3}, "r²SCAN": {"overlap_of_the_atoms'_spins": 0.98, "shells_with_the_same_sign_of_a": "7 of 7", "same_strongest_shell": true, "mean_change_in_the_largest_principal_value_percent": 9}, "PBEsol": {"overlap_of_the_atoms'_spins": 0.94, "shells_with_the_same_sign_of_a": "7 of 7", "same_strongest_shell": true, "mean_change_in_the_largest_principal_value_percent": 12}}, "host_crystal": {"space_group": "P3_121", "primitive_cell_Å": ["4.9873 0.0000 0.0000", "-2.4936 4.3191 0.0000", "0.0000 0.0000 5.6746"], "supercell_matrix": [[0, 1, -2], [2, -1, 0], [-3, -2, 0]], "nearest_image_Å": 12.4}, "run_times": ["a rough start in PBEsol or PBEsol+U, an HSE06 relaxation, and the couplings in HSE06 and then in the three other methods, in VASP (125 atoms): 6,220 s on 16 vCPUs (AMD EPYC)."]}